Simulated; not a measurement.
{"formula": "CaB2S3O13", "space_group": "P2_1/m", "property": "relaxed structure and formation energy", "method": {"name": "r²SCAN", "program": "dft", "known_error": "On oxides and halides in our tests, it missed measured formation enthalpies by 0.07 eV per atom and volumes by 1% on average. Its competing phases and elements may have used any of our builds. Put on one zero, their energies agreed within 0.13 meV per atom in nine of ten, but about one magnetic run in fifty ended in another state."}, "notes": ["A learned potential took the relaxation's first steps, and DFT finished it. No distortion of lower symmetry was looked for, except any that an order of spins or orbitals brings, so the crystal may be unstable against one.", "The hull is built from a list of measured and predicted phases of these elements, in the same method. Most of those were relaxed by a learned potential and then loosely by DFT, which in a few left the potential's cell as it was.", "A label such as S1 counts that element's sites, in the structure's order.", "Our list of phases has no other structure of this formula, so none was compared.", "The gap in r²SCAN is typically 20 to 30% too narrow, by our tests."], "structure": {"cell": {"a": 4.422, "b": 11.811, "c": 8.576, "beta": 106.45}, "sites": [["Ca", "2e", 0.2092, 0.25, 0.0853], ["B", "4f", 0.1314, 0.1449, 0.6682], ["S", "2e", 0.7895, 0.25, 0.399], ["S", "4f", 0.2931, 0.556, 0.1908], ["O", "2e", 0.1374, 0.25, 0.7479], ["O", "2e", 0.46, 0.25, 0.3888], ["O", "2e", 0.8328, 0.25, 0.2377], ["O", "4f", -0.0042, 0.0526, 0.7457], ["O", "4f", 0.0461, 0.6475, 0.5075], ["O", "4f", 0.2428, 0.6335, 0.0559], ["O", "4f", 0.3585, 0.0587, 0.1558], ["O", "4f", 0.4485, 0.1011, 0.6648]], "relaxed_in": "r²SCAN", "before_relaxation": {"source": "a guess, made by putting other elements into another crystal's structure, and relaxing or resizing it with learned potentials", "space_group": "P2_1/m", "cell": {"a": 4.414, "b": 11.845, "c": 8.493, "beta": 104.53}, "sites": [["Ca", "2e", 0.2501, 0.25, 0.0807], ["B", "4f", 0.1495, 0.1452, 0.6725], ["S", "2e", 0.8222, 0.25, 0.4037], ["S", "4f", 0.2829, 0.5574, 0.1851], ["O", "2e", 0.1515, 0.25, 0.7532], ["O", "2e", 0.493, 0.25, 0.3943], ["O", "2e", 0.8745, 0.25, 0.2419], ["O", "4f", 0.0086, 0.0527, 0.7495], ["O", "4f", 0.0168, 0.6478, 0.5028], ["O", "4f", 0.2365, 0.6359, 0.0511], ["O", "4f", 0.352, 0.0566, 0.1485], ["O", "4f", 0.4673, 0.1017, 0.67]]}}, "values": {"formation_energy_eV_per_atom": -1.957, "energy_above_hull_meV_per_atom": 0, "cohesive_energy_eV_per_atom": 5.13, "band_gap_eV": 7.3, "gap_is_direct": false, "least_direct_gap_eV": 7.35, "density_g_per_cm3": 2.83, "volume_Å3_per_atom": 11.3, "magnetic_order": "none", "dimensions_of_bonding": 3, "is_polar": false, "nearest_neighbours_Å": {"B–O": 1.41, "S–O": 1.43, "Ca–O": 2.38}, "neighbours": {"Ca": "8 O at 2.38 to 2.82 Å [2 more O at 3.30 Å]", "B": "4 O (1 at 1.41, 2 at 1.49 and 1 at 1.50 Å)", "S1 and S2": "4 O at 1.43 to 1.52 Å", "O1": "2 B at 1.41 Å (123° apart) and 1 Ca at 2.82 Å", "O2, O6 and O7": "1 S at 1.43 to 1.44 Å and 1 Ca at 2.38 to 2.52 Å", "O3": "1 S at 1.45 Å and 2 Ca at 2.39 and 2.70 Å", "O4, O5 and O8": "1 B at 1.49 to 1.50 Å and 1 S at 1.52 Å (B–O–S 126 to 129°)"}, "shortest_distances_of_other_pairs_Å": {"Ca–S": 3.15}, "lowest_mixture_of_other_formulas": [{"formula": "B2S2O9", "space_group": "C2", "share_of_atoms": 0.684, "formation_energy_eV_per_atom": -1.733, "structure_is_from": "the Materials Project"}, {"formula": "CaSO4", "space_group": "Cmcm", "share_of_atoms": 0.316, "formation_energy_eV_per_atom": -2.392, "structure_is_from": "the Materials Project"}], "energy_above_that_mixture_meV_per_atom": -16}, "notes_on_the_results": {"notes": ["Through its 8 O, Ca shares an edge with 1 S, and corners with 2 Ca, 2 B and 5 S. Through its 4 O, B shares corners with 1 Ca, 1 B (B–O–B 123°) and 3 S. Through its 4 O, S1 shares an edge with 1 Ca, and corners with 1 Ca and 2 B. Through its 4 O, S2 shares corners with 2 Ca and 2 B.", "The formation energy is relative to fcc Ca, α-rhombohedral B, orthorhombic S₈ and O₂ molecules.", "The relaxed crystal is itself among the listed phases, one built by analogy with a form of PbB₂S₃O₁₃.", "No moments survive from a start with parallel spins.", "The band gap is indirect, from the zone-boundary point k = (0.5, 0, −0.5) to Γ. The least direct gap lies at Γ. Here k is in the reciprocal axes of the conventional cell."]}, "run_times": {"relaxation_and_ground_state": ["The learned potential PET-MAD, first guess at the structure, which DFT may not use (38 atoms): 24 s on 4 vCPUs (AMD EPYC).", "r²SCAN single point, 2 runs (38 atoms): 15 s (20 k-points, spin-polarised) and 17 s (108 k-points) on 16 vCPUs (AMD EPYC).", "r²SCAN relaxation (38 atoms, 20 k-points, 8 steps): 20 s on 16 vCPUs (AMD EPYC).", "r²SCAN single point with band energies, 2 runs (38 atoms, 20 k-points): 15 s (bands at 20 k-points) and 21 s (bands at 80 k-points) on 16 vCPUs (AMD EPYC).", "Together these used 25 vCPU-minutes."]}}